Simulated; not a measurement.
{"formula": "Tl6Fe3Br14", "space_group": "P1", "property": "magnetic ground state among collinear orders", "method": {"name": "r²SCAN+U+rVV10 (U = 2.5 eV on Fe)", "program": "dft", "known_error": "On oxides and halides with a U in our tests, it told rightly whether a magnet has a net moment or is an antiferromagnet in 158 of 184, missed measured ordered moments by 0.3 μB on average, and gave an order to 10 of 11 that really have none. Its competing phases and elements may have used any of our builds. Put on one zero, their energies agreed within 0.13 meV per atom in nine of ten, but about one magnetic run in fifty ended in another state."}, "notes": ["The moments are spins alone, and a site's is that within a sphere whose radius is about 0.4 of its atom's shortest bond.", "A label such as Fe3 counts that element's sites, in the structure's order.", "The values with spin–orbit coupling rest on a further run, with no atom moved and the spins started along c. All the others leave it out.", "In our tests on five chlorides and bromides, the gap in r²SCAN with a U was up to 1.5 eV too narrow.", "With a U, an order of the d orbitals can distort a crystal far more than it really does."], "caution": "Some of these results are doubtful; see the notes after them.", "values": {"magnetic_order": "ferrimagnetic", "kind_of_order_is_decided_in_this_method": true, "net_moment_μB_per_formula_unit": 4.0, "magnetisation_T": 0.062, "site_moments_μB": {"Fe3": 3.87, "Fe1": -3.88, "Fe2": 3.65, "Br4": 0.13, "Br14": -0.13, "Br11": 0.13, "Br13": 0.13, "Br12": 0.13, "Br6": -0.13, "Br5": -0.13, "Br7": -0.13, "Br8": 0.03, "Br3": 0.03}, "with_spin_orbit": {"sizes_of_spin_moments_μB": {"Fe": {"from": 3.65, "to": 3.87}}, "net_spin_moment_μB_per_formula_unit": 4.0}, "without_it_on_the_same_k_points": {"sizes_of_spin_moments_μB": {"Fe": {"from": 3.65, "to": 3.88}}, "net_spin_moment_μB_per_formula_unit": 4.0}, "list_of_orders": [{"order": "the ground state's order (spins opposed in none of the Fe3–Fe3 pairs at 6.32 Å, all of the Fe1–Fe2 pairs at 6.80 Å, all at 6.85 Å, all at 6.87 Å and none of the Fe2–Fe3 pairs at 7.00 Å)", "energy_meV_per_magnetic_atom": -2.7}, {"order": "spins opposed in none of the Fe3–Fe3 pairs at 6.32 Å, none of the Fe1–Fe2 pairs at 6.80 Å, none at 6.85 Å, none at 6.87 Å and all of the Fe2–Fe3 pairs at 7.00 Å", "energy_meV_per_magnetic_atom": -2.2}, {"order": "spins opposed in none of the Fe3–Fe3 pairs at 6.32 Å, all of the Fe1–Fe2 pairs at 6.80 Å, none at 6.85 Å, all at 6.87 Å and all of the Fe2–Fe3 pairs at 7.00 Å", "energy_meV_per_magnetic_atom": -1.8}, {"order": "spins opposed in all of the Fe3–Fe3 pairs at 6.32 Å, none of the Fe1–Fe2 pairs at 6.80 Å, none at 6.85 Å, none at 6.87 Å and all of the Fe2–Fe3 pairs at 7.00 Å", "energy_meV_per_magnetic_atom": -0.4}, {"order": "parallel spins", "energy_meV_per_magnetic_atom": 0}]}, "structure": {"cell": {"a": 6.318, "b": 11.661, "c": 11.672, "alpha": 60.52, "beta": 89.93, "gamma": 89.92}, "sites": [["Tl", "1a", 0, 0, 0], ["Tl", "1a", 0.001, 0.4296, 0.0963], ["Tl", "1a", 0.5218, 0.7851, 0.8718], ["Tl", "1a", 0.5228, 0.3016, 0.4424], ["Tl", "1a", 0.525, 0.8685, 0.3542], ["Tl", "1a", 0.999, 0.5217, 0.5742], ["Fe", "1a", 0.0868, 0.9849, 0.5557], ["Fe", "1a", 0.2584, 0.651, 0.2234], ["Fe", "1a", 0.5696, 0.3171, 0.8906], ["Br", "1a", 0.028, 0.4283, 0.3655], ["Br", "1a", 0.0278, 0.7313, 0.9997], ["Br", "1a", 0.0298, 0.7879, 0.3015], ["Br", "1a", 0.1986, 0.3171, 0.8896], ["Br", "1a", 0.2052, 0.1161, 0.3369], ["Br", "1a", 0.2071, 0.7663, 0.6398], ["Br", "1a", 0.2075, 0.0715, 0.689], ["Br", "1a", 0.488, 0.5165, 0.1424], ["Br", "1a", 0.4885, 0.5678, 0.4477], ["Br", "1a", 0.4884, 0.8751, 0.0828], ["Br", "1a", 0.6911, 0.1833, 0.1082], ["Br", "1a", 0.6917, 0.5347, 0.8104], ["Br", "1a", 0.6943, 0.2345, 0.7544], ["Br", "1a", 0.7155, 0.9848, 0.5568]], "relaxed_in": "r²SCAN+U+rVV10 (U = 2.5 eV on Fe)", "starting_structure": "a calculated one from the Alexandria database"}, "ground_state": {"method": "r²SCAN+U+rVV10", "program": "dft", "energy_above_hull_meV_per_atom": 24}, "notes_on_the_results": {"notes": ["By their coarse meshes of k-points, the list's energies can be several meV off.", "The crystal's relaxation began in space group P3 with 23 atoms in the primitive cell, and didn't keep that symmetry.", "Spins are parallel out to 6.32 Å, and opposed in all of the Fe1–Fe2 pairs at 6.80 Å and in all at 6.85 Å.", "This is the lowest state found from 33 collinear starts. The list's distances and energies, per Fe, are from rougher runs with fewer k-points, on the structure relaxed from parallel spins. With the full k-points, and relaxed only where that promised a gain, this state lies 2.5 meV per Fe below parallel spins. Relaxing this order promised next to no gain, so its structure is the one to which the parallel start relaxed. The list leaves out further states, from −1.6 up.", "The electrons with a U may settle in several states, and this is the lowest that a search found in this cell. The orbitals with a U have less symmetry than the starting structure, and the atoms were free to follow."]}}